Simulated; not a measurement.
{"formula": "BaMnCl4", "space_group": "I4_1/amd", "property": "refractive index and optical absorption", "method": {"name": "r²SCAN+U+rVV10 by independent particles, moved to HSE06's gap, without excitons, local fields, phonons or spin–orbit coupling", "program": "dft", "known_error": "We have no test on magnets, and in our tests on 54 other crystals with direct gaps over 1.2 eV, it missed the refractive index measured below the gap by 3% on average."}, "notes": ["In a magnet one shift for all transitions is crude, and those within an ion's own shell, which colour many such crystals, are missing.", "The onsets share the error of HSE06's gap. We have no test on such salts of divalent manganese, and in our tests on ten ionic halides without moments, to which it gave 4 to 6 eV, HSE06 was 1.1 to 2.6 eV narrower than the measured band gap.", "The remaining notes are on the crystal's structure and ground state.", "In our tests on five chlorides and bromides, the gap in r²SCAN with a U was up to 1.5 eV too narrow.", "r²SCAN+U+rVV10 can choose the wrong magnetic order, or give one to a crystal that really has none."], "values": {"refractive_index_at_long_wavelengths": 1.65, "electronic_permittivity": 2.71, "refractive_index_at_589_nm": 1.67, "refractive_index_at_589_nm_by_polarisation": {"across c": 1.66, "along c": 1.69}, "birefringence_at_long_wavelengths": 0.033, "birefringence_at_589_nm": 0.035, "abbe_number": 42, "onset_of_direct_absorption_at_1_per_μm_eV": 5.88, "onset_above_band_gap_eV": 0.05, "onset_of_direct_absorption_at_10_per_μm_eV": 6.8, "direct_absorption_at_589_nm_per_μm": 0, "efficiency_of_an_ideal_solar_cell_0.5_μm_thick_by_direct_absorption_percent": 0.0}, "structure": {"origin_choice": 2, "cell": {"a": 9.647, "c": 8.461}, "sites": [["Ba", "4a", 0, 0.75, 0.125], ["Mn", "4b", 0, 0.25, 0.375], ["Cl", "16h", 0, 0.0657, 0.1914]], "relaxed_in": "r²SCAN+U+rVV10 (U = 1.7 eV on Mn)", "starting_structure": "a calculated one from the Alexandria database"}, "ground_state": {"method": "r²SCAN+U+rVV10", "program": "dft", "energy_above_hull_meV_per_atom": 79, "magnetic_order": "antiferromagnetic"}, "notes_on_the_results": {"notes": ["Every transition is moved up by 0.83 eV, which makes the least direct gap 5.83 eV, as in HSE06. That is also its band gap.", "The transition across r²SCAN+U+rVV10's least direct gap, at Γ, is weak: its Kane energy 2|p|²/m is 0.88 eV, as a mean over polarisations (1.3 across c and 0.00 along c). That is summed over the 2 transitions within about 0.03 eV of the lowest. The first transition at that point whose mean Kane energy is 1 eV or more lies 0.34 eV higher.", "Some polarisation reaches 1 per μm at 5.86 eV, and at 6.00 eV all of them do, a spread of 0.14 eV. By axis, it is first reached at 5.86 eV across c and 6.00 eV along c.", "Up to 13 eV, the mean ε₂, smoothed by 0.1 eV, has peaks of 2.3 at 7.4 eV, 4.8 at 9.1 eV and 3.0 at 11.1 eV."]}, "run_times": {"this_property": ["HSE06 single point with band energies (12 atoms, 3×3×3 k-mesh, bands at 5 k-points, spin-polarised): 67 s on 16 vCPUs (Intel Xeon).", "r²SCAN+U+rVV10 single point with independent-particle optics (12 atoms, 5×5×5 k-mesh, 141 bands, k·p interpolation between the k-points, spin-polarised): 62 s on 16 vCPUs (Intel Xeon).", "r²SCAN+U+rVV10 single point with independent-particle optics (12 atoms, 5×5×5 k-mesh, 1 k-point for the optics, 57 empty bands, spin-polarised): 62 s on 16 vCPUs (Intel Xeon).", "Together these used 51 vCPU-minutes."]}}